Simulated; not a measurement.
{"formula": "Cs3Rb2ReO6", "space_group": "C2/m", "property": "relaxed structure and formation energy", "method": {"name": "r²SCAN", "program": "dft", "known_error": "On oxides and halides in our tests, it missed measured formation enthalpies by 0.07 eV per atom and volumes by 1% on average. Its competing phases and elements may have used any of our builds. Put on one zero, their energies agreed within 0.13 meV per atom in nine of ten, but about one magnetic run in fifty ended in another state."}, "notes": ["A learned potential took the relaxation's first steps, and DFT finished it. No distortion of lower symmetry was looked for, except any that an order of spins or orbitals brings, so the crystal may be unstable against one.", "The values with spin–orbit coupling rest on a further run, with no atom moved. All the others leave it out.", "The hull is built from a list of measured and predicted phases of these elements, in the same method. Most of those were relaxed by a learned potential and then loosely by DFT, which in a few left the potential's cell as it was.", "In our tests the cohesive energies of 22 transition metals missed by 0.4 eV per atom on average, and a compound carries its elements' errors in proportion.", "A label such as Cs1 counts that element's sites, in the structure's order.", "The formation energy is relative to bcc Cs, bcc Rb, hcp Re and O₂ molecules.", "Our list of phases has no other structure of this formula, so none was compared.", "The gap in r²SCAN is typically 20 to 30% too narrow, by our tests."], "structure": {"cell": {"a": 6.706, "b": 11.617, "c": 6.676, "beta": 108.83}, "sites": [["Cs", "2a", 0, 0, 0], ["Cs", "4g", 0, 0.3321, 0], ["Rb", "4h", 0, 0.1667, 0.5], ["Re", "2d", 0, 0.5, 0.5], ["O", "4i", 0.3284, 0, 0.6792], ["O", "8j", 0.1734, 0.3846, 0.671]], "relaxed_in": "r²SCAN", "before_relaxation": {"source": "a calculated one from the Open Quantum Materials Database", "space_group": "C2/m", "cell": {"a": 6.679, "b": 11.582, "c": 6.655, "beta": 108.74}, "sites": [["Cs", "2a", 0, 0, 0], ["Cs", "4g", 0, 0.3307, 0], ["Rb", "4h", 0, 0.1667, 0.5], ["Re", "2d", 0, 0.5, 0.5], ["O", "4i", 0.3252, 0, 0.6815], ["O", "8j", 0.1761, 0.3827, 0.6738]]}}, "values": {"formation_energy_eV_per_atom": -1.771, "energy_above_hull_meV_per_atom": 0, "cohesive_energy_eV_per_atom": 4.12, "band_gap_eV": 2.66, "gap_is_direct": false, "least_direct_gap_eV": 2.7, "density_g_per_cm3": 5.75, "volume_Å3_per_atom": 20.51, "magnetic_order": "none", "formation_energy_with_spin_orbit_eV_per_atom": -1.766, "band_gap_with_spin_orbit_eV": 2.62, "least_direct_gap_with_spin_orbit_eV": 2.65, "dimensions_of_bonding": 3, "is_polar": false, "nearest_neighbours_Å": {"Re–O": 1.9, "Rb–O": 2.84, "Cs–O": 2.85}, "neighbours": {"Cs1": "6 O (4 at 2.88 and 2 at 3.53 Å)", "Cs2": "6 O (2 at 2.85, 2 at 2.86 and 2 at 3.59 Å) [4 more O at 4.29 to 4.32 Å]", "Rb": "6 O (2 at 2.84, 2 at 2.86 and 2 at 2.89 Å)", "Re": "6 O (4 at 1.90 and 2 at 1.91 Å) [ReO₆ octahedron]", "O1": "1 Re at 1.91 Å, 3 Cs (2 at 2.85 and 1 at 3.53 Å) and 2 Rb at 2.89 Å", "O2": "1 Re at 1.90 Å, 2 Rb at 2.84 and 2.86 Å and 3 Cs (1 at 2.86, 1 at 2.88 and 1 at 3.59 Å)"}, "shortest_distances_of_other_pairs_Å": {"Cs–Rb": 3.85, "Cs–Cs": 3.86, "Cs–Re": 3.87, "Rb–Rb": 3.87, "Rb–Re": 3.87}, "lowest_mixture_of_other_formulas": [{"formula": "Cs2Rb3ReO6", "space_group": "C2/m", "share_of_atoms": 0.667, "formation_energy_eV_per_atom": -1.774, "structure_is_from": "OQMD"}, {"formula": "Cs5ReO6", "space_group": "C2/m", "share_of_atoms": 0.333, "formation_energy_eV_per_atom": -1.765, "structure_is_by_analogy": true}], "energy_above_that_mixture_meV_per_atom": 0}, "notes_on_the_results": {"notes": ["The relaxed crystal is itself among the listed phases, one from OQMD.", "No moments survive from a start with parallel spins.", "The band gap is indirect, from a point near k = (0.15, 0.03, 0.31) to the zone-boundary point k = (0, 1, 0). The least direct gap lies at the zone-boundary point k = (0, 1, 0). Here k is in the reciprocal axes of the conventional cell."]}, "run_times": {"relaxation_and_ground_state": ["The learned potential PET-MAD, first guess at the structure, which DFT may not use (12 atoms): 16 s on 4 vCPUs (AMD EPYC).", "r²SCAN single point, 3 runs (12 atoms): from 5 s (3×3×3 k-mesh) to 12 s (180 k-points) on 4 vCPUs (AMD EPYC), summing to 25 s.", "r²SCAN relaxation (12 atoms, 36 k-points, 5 steps): 8 s on 4 vCPUs (AMD EPYC).", "r²SCAN single point with band energies (12 atoms, 36 k-points, bands at 69 k-points): 4 s on 16 vCPUs (AMD EPYC).", "r²SCAN single point with band energies, 2 runs (12 atoms, 36 k-points): 5 s (bands at 17 k-points) and 10 s (bands at 39 k-points) on 4 vCPUs (AMD EPYC).", "r²SCAN+SOC single point with band energies (12 atoms, 3×3×3 k-mesh, bands at 10 k-points): 7 s on 16 vCPUs (Intel Xeon).", "Together these used 7.2 vCPU-minutes."]}}